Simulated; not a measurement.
{"material": "amorphous Al₂O₃", "defect": "Ta in place of Al", "method": "These results are calculated by density functional theory, in the hybrid HSE06 unless a key names another functional. The film is modelled by 6 periodic cells, with no surface, which were chosen from 8 for a low energy and a wide gap. First the learned potential PET-MAD-S 1.6 quenched them from the melt at about 60 K/ps, with springs to keep hot anions from pairing. r²SCAN then aged each by keeping whichever of over 100 local disturbances lowered it, and r²SCAN+rVV10 relaxed it to zero stress. Plain r²SCAN then relaxed its atoms once more. Each site is a random Al atom of a cell. The film only relaxes about the defect, and isn't melted or annealed with it, so an impurity that was there during growth may be bonded otherwise. Our plane-wave PAW DFT code relaxed each charge at fixed volume and spin, first in r²SCAN (500 eV) from distorted starts and from the neighbouring charges' structures, and then in HSE06 (450 eV) from the best of those, at the k-point (¼, ¼, ¼), with Γ too for the band edges. Spin–orbit coupling and zero-point motion are left out. Charged cells have Kumagai and Oba's correction, and vertical levels that of Gake et al., both in our own code, with the film's dielectric constants from perturbation theory in r²SCAN, at Γ in one to three of its cells.", "known_error": "In our tests, mostly on vacancies, H and main-group guests in oxides and nitrides, a site's thermodynamic level in HSE06 moved by 0.05 eV in VASP at the same structures (root mean square), by 0.2 in a cell four times as large, and by 0.2 with 60% more starts, which moved a mean of six sites by 0.1. Most hardly moved, and a few by 1 eV or more. Those starts moved HSE06's vertical levels by 0.4 eV, and formation energies in both HSE06 and r²SCAN by 0.2, apart from two sites in Si₃N₄. Where we compared them, HSE06's gaps of such cells lay from about 1.5 eV under measured ones (SiO₂ and AlN) to about 1 over (Nb₂O₅), so whether a level near an edge is in a real film's gap isn't settled.", "check_against_measurements": "In HSE06, eleven vertical levels in amorphous oxides were 0.9 eV from measured absorption, photoemission and detrapping energies (root mean square), which misses our bar of 0.6, though an absorption also has the attraction that these leave out. The error in a change was 1.2 eV, against 2.1 for predicting none. HSE06's thermodynamic levels in two silicate glasses failed against redox potentials in melts: under 80% of pairs were in order, and changes were worse than predicting none. A melt compensates each charge and these cells don't, and the errors follow the defect's charge, by about 1 eV for each unit.", "definitions": "A level is the Fermi level at which two relaxed charges are equal in energy, whatever barrier lies between them. A vertical level keeps the atoms of its first charge, and has no attraction between electron and hole. Each method's edges are its own highest filled and lowest empty levels of the same cell with nothing added. They can be tail states, and they and the film's own traps can lie on the miscoordinated atoms that a fast quench leaves. U is the level at which a charge gains an electron less that at which it loses one. It is given only at sites where every carrier is on or beside the defect, and the spin on the Ta changes in both steps with no bond between anions made or broken, so its mean needn't be the difference of the mean levels. A carrier counts as spread if under about half of it lies in a sphere of 15 atoms' volume. So small a cell can't hold a shallow, hydrogen-like state. A state with no unpaired electron is spin-restricted. Each method has its own state of each charge, which is the lowest that it found, except that one with a spread carrier has to be 0.7 eV lower to count, and one with a carrier trapped elsewhere 0.5 eV. Charges that weren't tried can be lower, as the film itself can trap further carriers. A bond is any contact within 0.45 Å of the covalent radii's sum that no third atom bridges at over 80°. Formation energies have the Fermi level at the method's own valence edge, and exchange atoms with bcc Ta and fcc Al. They leave out what the glass itself gained, where undoing the defect shows a gain. If the Ta held all the change, its formal valence would be the charge plus 3. An atom's spin or share is that in its Voronoi cell.", "charges_tried": ["+2", "+1", "0", "−1"], "site": "6 of 6", "place_angstrom": [2.05, 1.73, 5.33], "bonds_of_the_Al_that_was_there_in_r2scan": "O at 1.76, O at 1.77, O at 1.81, O at 1.82 Å", "the_host_cells_atoms_by_number_of_bonds_in_r2scan": {"Al": {"4": 23, "5": 18, "6": 3}, "O": {"2": 2, "3": 60, "4": 4}}, "structure_before_relaxing_made_from_the_r2scan_host": {"lattice_angstrom": [[10.379, -0.126, -0.168], [-0.122, 10.994, 0.298], [-0.164, 0.294, 10.325]], "positions_angstrom": {"Al1": [9.37, 5.5, 9.98], "Al2": [4.65, 4.14, 8.92], "Al3": [6.24, 9.67, 0.53], "Al4": [5.31, 1.0, 8.33], "Al5": [2.15, 4.43, 6.67], "Al6": [9.16, 10.41, 7.39], "Al7": [10.15, 7.38, 1.06], "Al8": [6.72, 7.25, 6.27], "Al9": [5.57, 5.66, 3.26], "Al10": [0.75, 8.6, 6.04], "Al11": [1.83, 10.7, 7.97], "Al12": [3.55, 9.36, 9.43], "Al13": [1.16, 7.33, 8.89], "Al14": [7.47, 1.43, 6.8], "Al15": [10.28, 11.08, 3.56], "Al16": [8.65, 8.2, 3.78], "Al17": [3.04, 5.98, 4.01], "Al18": [3.95, 3.55, 1.84], "Al19": [4.0, 6.62, 7.93], "Al20": [2.92, 0.42, 2.65], "Al21": [7.67, 2.97, 0.29], "Al22": [0.22, 1.63, 0.87], "Al23": [8.01, 4.48, 5.14], "Al24": [8.55, 0.62, 9.44], "Al25": [1.61, 8.7, 3.57], "Al26": [1.1, 4.72, 2.21], "Al27": [7.91, 8.29, 9.04], "Al28": [9.87, 2.8, 3.22], "Al29": [7.86, 5.78, 2.03], "Al30": [0.35, 6.05, 4.68], "Al31": [4.38, 8.55, 2.34], "Al32": [7.7, 0.39, 2.15], "Al33": [0.78, 10.07, 10.88], "Al34": [10.03, 5.36, 7.37], "Al35": [4.69, 3.72, 5.64], "Al36": [6.99, 10.04, 4.84], "Al37": [2.98, 2.4, 10.17], "Al38": [3.97, 9.02, 6.15], "Al39": [5.11, 0.81, 4.88], "Al40": [5.52, 6.89, 0.17], "Al41": [7.06, 4.31, 7.69], "Al42": [6.58, 2.65, 3.2], "Al43": [0.52, 2.28, 8.1], "O44": [4.55, 5.19, 4.71], "O45": [7.18, 8.22, 4.81], "O46": [6.41, 8.48, 9.95], "O47": [0.77, 9.97, 4.61], "O48": [6.97, 5.53, 6.29], "O49": [1.69, 1.3, 7.05], "O50": [0.57, 3.09, 1.83], "O51": [8.92, 2.34, 10.09], "O52": [8.6, 4.95, 8.4], "O53": [5.81, 9.51, 2.21], "O54": [10.44, 4.52, 3.46], "O55": [5.61, 1.06, 6.58], "O56": [8.2, 3.13, 3.87], "O57": [7.76, 3.13, 6.46], "O58": [5.17, 9.98, 5.28], "O59": [2.89, 7.78, 8.69], "O60": [2.81, 4.63, 2.67], "O61": [3.76, 3.77, 0.11], "O62": [8.71, 7.18, 10.12], "O63": [7.9, 10.87, 6.22], "O64": [0.64, 3.85, 7.33], "O65": [8.39, 4.48, 0.94], "O66": [7.63, 10.67, 0.83], "O67": [3.2, 5.08, 7.87], "O68": [5.5, 3.97, 2.48], "O69": [1.29, 2.3, 9.73], "O70": [0.74, 8.18, -0.24], "O71": [4.92, 7.58, 6.72], "O72": [1.93, 5.6, 5.42], "O73": [5.42, 2.56, 4.56], "O74": [4.33, 7.06, 3.25], "O75": [9.32, 1.2, 2.35], "O76": [6.41, 3.8, 9.38], "O77": [3.05, 9.62, 2.83], "O78": [6.94, 1.99, 1.59], "O79": [3.31, 0.85, 4.36], "O80": [7.06, 1.18, 8.53], "O81": [4.19, 8.06, 0.6], "O82": [9.46, 1.14, 7.66], "O83": [2.98, 3.16, 5.77], "O84": [8.5, 10.0, 3.59], "O85": [2.47, 8.45, 5.41], "O86": [6.21, 6.28, 1.62], "O87": [0.34, 5.85, 1.19], "O88": [2.14, 10.47, 9.74], "O89": [10.05, 7.63, 4.68], "O90": [1.61, 6.89, 3.4], "O91": [10.93, 8.78, 1.91], "O92": [3.58, 1.74, 1.61], "O93": [5.32, 3.91, 7.24], "O94": [10.02, 11.2, 10.48], "O95": [4.12, 2.17, 8.88], "O96": [3.39, 10.0, 7.56], "O97": [0.5, 5.73, 9.14], "O98": [4.87, 10.58, 9.69], "O99": [1.16, 11.48, 2.37], "O100": [6.63, 0.63, 3.67], "O101": [5.1, 6.08, 9.18], "O102": [7.79, 7.94, 7.4], "O103": [0.53, 7.24, 7.24], "O104": [0.4, 9.88, 7.29], "O105": [7.31, 5.49, 3.72], "O106": [0.53, 1.77, 4.43], "O107": [8.49, 9.93, 8.92], "O108": [8.81, 7.24, 2.33], "O109": [9.52, 5.26, 5.68], "Ta110": [2.05, 1.73, 5.33]}}, "gap_in_hse06_ev": 5.28, "gap_in_r2scan_ev": 4.16, "levels": [{"charges": "+2/+1", "above_valence_edge_in_hse06_ev": 2.96, "below_conduction_edge_in_hse06_ev": 2.32, "above_valence_edge_in_r2scan_ev": 2.13}, {"charges": "+1/0", "above_valence_edge_in_hse06_ev": 4.1, "below_conduction_edge_in_hse06_ev": 1.18, "above_valence_edge_in_r2scan_ev": 3.23}, {"charges": "0/−1", "above_valence_edge_in_hse06_ev": 5.04, "below_conduction_edge_in_hse06_ev": 0.24, "above_valence_edge_in_r2scan_ev": 4.21}], "vertical_levels": [{"from_charge": "+2", "to_charge": "+1", "above_valence_edge_in_hse06_ev": 4.63, "below_conduction_edge_in_hse06_ev": 0.65}, {"from_charge": "+1", "to_charge": "+2", "above_valence_edge_in_hse06_ev": 1.43, "below_conduction_edge_in_hse06_ev": 3.84}, {"from_charge": "+1", "to_charge": "0", "above_valence_edge_in_hse06_ev": 5.48, "below_conduction_edge_in_hse06_ev": -0.2, "notes_on_hse06": ["Here it lies within the conduction band."]}, {"from_charge": "0", "to_charge": "+1", "above_valence_edge_in_hse06_ev": 2.58, "below_conduction_edge_in_hse06_ev": 2.69}, {"from_charge": "0", "to_charge": "−1", "above_valence_edge_in_hse06_ev": 6.34, "below_conduction_edge_in_hse06_ev": -1.06, "notes_on_hse06": ["Here it lies within the conduction band."]}, {"from_charge": "−1", "to_charge": "0", "above_valence_edge_in_hse06_ev": 3.78, "below_conduction_edge_in_hse06_ev": 1.5}], "u_by_charge_in_hse06_ev": {"+1": 1.14, "0": 0.94}, "states_in_hse06": [{"charge": "+2", "unpaired_electrons": 0, "lowest_of_the_charges_tried_at_fermi_levels": "below 2.96 eV", "formation_energy_in_r2scan_ev": -1.81, "correction_included_in_hse06_ev": 1.25, "bonds_of_the_added_Ta": "O at 1.76, O at 1.94, O at 1.98, O at 1.99, O at 2.04 Å", "unpaired_electrons_tried_in_either_method": [0], "starts": {"HSE06": 1, "r²SCAN": 7}, "largest_force_ev_per_angstrom": 0.005, "relaxed_positions_of_atoms_that_moved_over_0.15_angstrom": {"Al10": [0.8, 8.44, 6.33], "Al13": [1.18, 7.28, 9.14], "Al15": [10.22, 10.64, 3.04], "Al20": [3.04, 0.35, 2.46], "Al25": [1.64, 8.63, 3.73], "Al28": [9.81, 2.88, 3.1], "Al33": [0.86, 10.22, 11.05], "Al42": [6.6, 2.8, 3.16], "O47": [0.95, 10.81, 4.63], "O54": [10.32, 4.64, 3.32], "O70": [0.9, 8.23, 0.07], "O79": [3.48, 0.88, 4.13], "O83": [3.02, 3.0, 5.77], "O85": [2.37, 8.63, 5.45], "O89": [10.28, 7.89, 4.69], "O91": [10.76, 8.99, 2.21], "O99": [1.3, 11.4, 2.07], "O103": [0.52, 7.18, 7.45], "O106": [0.59, 2.43, 4.53], "O108": [8.89, 7.16, 2.46], "Ta110": [1.88, 1.42, 5.17]}}, {"charge": "+1", "unpaired_electrons": 1, "carriers": "on or beside the defect", "lowest_of_the_charges_tried_at_fermi_levels": "above 2.96 eV and below 4.10 eV", "formation_energy_in_r2scan_ev": 0.31, "correction_included_in_hse06_ev": 0.4, "bonds_of_the_added_Ta": "O at 1.80, O at 1.99, O at 2.03, O at 2.08, O at 2.21 Å", "atoms_with_most_spin": [{"atom": "Ta110", "spin": 0.69}], "unpaired_electrons_tried_in_either_method": [1], "starts": {"HSE06": 1, "r²SCAN": 9}, "largest_force_ev_per_angstrom": 0.029, "relaxed_positions_of_atoms_that_moved_over_0.15_angstrom": {"Al7": [10.21, 7.4, 1.23], "Al10": [0.83, 8.47, 6.35], "Al13": [1.2, 7.28, 9.14], "Al15": [10.21, 10.58, 3.0], "Al16": [8.7, 8.14, 3.91], "Al20": [3.0, 0.33, 2.47], "Al25": [1.63, 8.77, 3.79], "Al33": [0.85, 10.2, 11.02], "Al39": [5.26, 0.8, 4.81], "Al42": [6.6, 2.81, 3.16], "O47": [1.06, 10.54, 4.43], "O49": [1.65, 1.37, 7.2], "O62": [8.81, 7.29, 10.22], "O70": [0.94, 8.18, 0.08], "O75": [9.41, 1.08, 2.33], "O79": [3.53, 0.81, 4.12], "O83": [3.01, 3.01, 5.78], "O85": [2.42, 8.59, 5.51], "O89": [10.27, 7.89, 4.74], "O91": [10.72, 8.98, 2.15], "O99": [1.29, 11.38, 2.0], "O103": [0.51, 7.21, 7.47], "O106": [0.37, 2.08, 4.67], "O108": [8.94, 7.09, 2.53], "O109": [9.52, 5.42, 5.67], "Ta110": [1.93, 1.34, 5.19]}}, {"charge": "0", "unpaired_electrons": 0, "carriers": "on or beside the defect", "lowest_of_the_charges_tried_at_fermi_levels": "above 4.10 eV and below 5.04 eV", "formation_energy_in_r2scan_ev": 3.55, "bonds_of_the_added_Ta": "O at 1.86, O at 1.99, O at 2.08, O at 2.09, O at 2.23 Å", "other_minima": [{"uncorrected_energy_over_this_in_hse06_ev": 0.15, "unpaired_electrons": 0}, {"uncorrected_energy_over_this_in_hse06_ev": 0.3, "unpaired_electrons": 2}], "unpaired_electrons_tried_in_either_method": [0, 2], "starts": {"HSE06": 3, "r²SCAN": 14}, "largest_force_ev_per_angstrom": 0.035, "relaxed_positions_of_atoms_that_moved_over_0.15_angstrom": {"Al7": [10.24, 7.4, 1.24], "Al10": [0.86, 8.5, 6.34], "Al11": [1.96, 10.85, 7.76], "Al13": [1.2, 7.31, 9.12], "Al15": [10.24, 10.56, 2.95], "Al16": [8.73, 8.14, 3.92], "Al20": [2.94, 0.32, 2.51], "Al25": [1.66, 8.76, 3.77], "Al33": [0.87, 10.24, 10.9], "Al39": [5.27, 0.8, 4.81], "Al42": [6.63, 2.81, 3.17], "Al43": [0.41, 2.42, 8.14], "O45": [7.28, 8.19, 4.92], "O47": [1.18, 10.58, 4.3], "O49": [1.64, 1.54, 7.26], "O62": [8.81, 7.32, 10.25], "O70": [0.96, 8.19, 0.08], "O75": [9.44, 1.06, 2.31], "O79": [3.58, 0.84, 4.11], "O85": [2.44, 8.59, 5.51], "O89": [10.31, 7.92, 4.73], "O91": [10.73, 8.96, 2.13], "O96": [3.55, 9.98, 7.65], "O99": [1.31, 11.35, 1.89], "O102": [7.75, 7.8, 7.53], "O103": [0.51, 7.24, 7.45], "O106": [0.29, 1.92, 4.8], "O108": [8.95, 7.08, 2.56], "O109": [9.5, 5.47, 5.66], "Ta110": [2.0, 1.32, 5.21]}}, {"charge": "−1", "unpaired_electrons": 1, "carriers": "on or beside the defect", "lowest_of_the_charges_tried_at_fermi_levels": "above 5.04 eV", "formation_energy_in_r2scan_ev": 7.75, "correction_included_in_hse06_ev": 0.04, "bonds_of_the_added_Ta": "O at 1.96, O at 2.03, O at 2.06, O at 2.09 Å", "atoms_with_most_spin": [{"atom": "Ta110", "spin": 0.79}], "other_minima": [{"uncorrected_energy_over_this_in_hse06_ev": 0.18, "unpaired_electrons": 1}, {"uncorrected_energy_over_this_in_hse06_ev": 0.49, "unpaired_electrons": 3, "carriers": "some trapped elsewhere in the film"}], "unpaired_electrons_tried_in_either_method": [1, 3], "starts": {"HSE06": 3, "r²SCAN": 16}, "largest_force_ev_per_angstrom": 0.026, "relaxed_positions_of_atoms_that_moved_over_0.15_angstrom": {"Al11": [1.97, 10.8, 7.72], "Al43": [0.38, 2.39, 8.29], "O49": [1.6, 1.5, 7.41], "O69": [1.23, 2.42, 9.87], "O73": [5.57, 2.6, 4.61], "O79": [3.53, 0.98, 4.09], "O83": [3.15, 3.04, 5.95], "O96": [3.56, 9.91, 7.65], "O106": [0.24, 1.59, 4.48], "Ta110": [1.97, 1.49, 5.38]}}]}